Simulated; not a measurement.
{"film": "amorphous TiSi₂O₆", "gas": "NO", "method": "Plane-wave PAW DFT in VASP 6.6.1, at Γ, in fixed periodic cells with one neutral molecule or atom of the gas. The learned potential PET-MAD-S 1.6, with D3, proposed the sites and paths, and chose the optimiser's steps. It knows no spin, so it was shown N₂ in place of NO. The search can therefore miss places where NO takes an electron from the film or reacts with it. Any structure here was then relaxed on r²SCAN+rVV10's own forces, with a cutoff of 400 eV and VASP's standard PAW datasets for most non-metals. Those settings also gave the vibrations, and leave multiple bonds such as N₂'s about 1% too long. Energies are single points at those structures, with more accurate datasets and a cutoff of 600 eV, in r²SCAN+rVV10, rev-vdW-DF2, PBE0-D3(BJ) and r²SCAN. The last lacks long-range dispersion, and any of them may prefer another site or path than the first's. NO is held in its doublet, and DFT tried it both ways round at each proposed place. Energies have no zero-point or thermal term, unless they say so.", "cells": "The film is modelled by 5 periodic cells, with no surface, which were chosen from 8 for a low energy and a wide gap. They were quenched from the melt, with springs to keep hot anions from pairing: 3 by the learned potential NEP89, under 1 GPa, at a median of about 10 K/ps and 2 by the learned potential PET-MAD-S 1.6 at a median of about 300 K/ps. The learned potential PET-MAD-S 1.6 then annealed each briefly and kept whichever of 210 or more local disturbances lowered it, and r²SCAN+rVV10 relaxed it to zero stress. This case tried 5 of them, with their atoms relaxed again in VASP.", "check_against_measurements": "This case has no verdict of its own. r²SCAN+rVV10's medians, with zero-point energy, were compared with measurements by marks that were set beforehand. Plain, melt-quenched amorphous SiO₂ passes, against silica glass. For He, Ne, H₂, O₂, Ar and N₂ the barriers to diffusion are off by 0.11 eV (14%) on average, and the permeabilities, at 200 to 1,000 °C, by a factor of 5. With Kr too, the permeabilities' activation energies are off by 0.16 eV (19%). Ar's barriers are too high, and O₂'s and N₂'s too low. SiO₂ of ordinary density that was built by bond switching is too open: its permeabilities are about 30 times too high, and their activation energies just miss their mark of 25%. A looser set of four barriers to diffusion, whose real films may differ from these cells, is off by 44%, and misses its mark of 35%. He's in amorphous ZrSiO₄ is within 1%, and water's is too low by under 10% in SiO₂ and by about a quarter in porous SiCOH, but H₂'s in hydrogenated carbon is six times too high. Against membranes that probably have pores or defects, with no mark, the activation energies of He and H₂ in SiC:H are six to eight times too high, and in the most methylated SiCOH, He's is about 20% too high and CO₂'s a third of the measured one. So a deposited film may pass a gas far more easily than these cells do.", "known_errors": "These are of the barrier to permeation in r²SCAN+rVV10, with percentages of the values' mean size. A case's cells scatter by 0.42 eV (37%) on average, as a standard deviation, so a median of five is itself rough. In cells of 22 films, nearly all of light elements, eight k-points or single points in a second code (our DFT code) each moved it by under 0.01 eV (under 1%) on average. Relaxing at the final settings moved it by 0.02 eV (1%), mostly through one cell that fell by a fifth. In the learned potential, eight copies of the cell with one molecule lowered it by 0.04 eV (3%) on average, and by up to 0.12 eV, in the 20 that converged. A harder search from another seed gave the same value, to 0.03 eV, in 24 of 28 cells, a lower one in two, a higher one in one, and no path in one. ", "film_alone": {"atoms_in_a_cell": {"O": 72, "Si": 24, "Ti": 12}, "density_g_per_cm3": 2.49, "median_gap_at_Γ_eV": {"r²SCAN+rVV10": 3.71, "rev-vdW-DF2": 3.31, "PBE0-D3(BJ)": 5.78, "r²SCAN": 3.71}}, "definitions": "A cell's path is the lowest that was found on which the gas can go on without end, in any one direction, through the periodic film. A window is a narrow place between two voids, and a top is a maximum of the energy along a path. The barrier to permeation is the highest top's energy minus the free gas's, and is negative where the whole path lies below that. The barrier to diffusion is that top's energy minus the cell's lowest site's, for a gas that has come to equilibrium among the sites. The gas has to stay whole, with no new covalent bond, though it may bind to a metal's ion, and H₂O, NH₃, HF and H₂ to any cation. Nothing here includes pinholes, cracks, grain boundaries, pores wider than a cell or transport after a reaction, any of which can carry far more in a real film. The potential searched the windows, dropping any hop in which the gas reacts, and it alone shows that a path joins up. DFT converged those of its tops that could be the highest, and their rivals, and then relaxed to both sides of the highest. A ring is a loop of the film's bonds at that top. The gas is followed in straight lines from the top to the minima on both sides, and may cross the smallest ring well before or after the top, which counts only if that ring is still whole. A larger ring is also named if one was found around the gas at the top. A top's lowest vibration is taken for the one along the path, and is left out. The gas's vibrations are harmonic, with the film held. One whose force constant is negative or under 0.05 eV/Å² is listed as soft, and is raised to that wherever it's used. The film's strain energy is that of its atoms as they stand, with the gas taken away, minus the relaxed film's. Two of the film's atoms count as bonded up to 0.33 Å beyond their covalent radii's sum, but not a metal to a metal, Si or Ge, nor two cations that only share an edge. A bond is listed as broken or made only if their distance also changes by more than 0.5 Å.", "cells_with_a_value": 5, "median_barrier_to_permeation_eV": {"r²SCAN+rVV10": 0.67, "rev-vdW-DF2": 0.82, "PBE0-D3(BJ)": 0.88, "r²SCAN": 0.95}, "methods_with_dispersion_agree_on_that": {"on_the_sign": true, "spread_eV": 0.21, "as_a_percent_of_r²SCAN+rVV10's": 31}, "median_barrier_to_diffusion_eV": {"r²SCAN+rVV10": 1.06, "rev-vdW-DF2": 1.17, "PBE0-D3(BJ)": 1.19, "r²SCAN": 1.11}, "r²SCAN+rVV10's_medians_with_the_gas's_zero-point_energy_eV": {"permeation": 0.73, "diffusion": 1.09}, "rough_permeability": {"about": "By transition-state theory at each cell's highest top alone: (kT/h) × (q_top/q_gas) × exp(−E/kT) × L²/(3V) ÷ RT. E is the barrier to permeation with no zero-point energy, L the path's repeat and V the cell's volume. q_top is the partition function of the gas's vibrations there, less the lowest, and q_gas the free ideal gas's in a unit volume, both from the bottoms of their wells. Every method takes r²SCAN+rVV10's vibrations. For a dilute gas, the flux through a film is this times the difference in pressure, divided by the thickness. It leaves out other paths and tops, tunnelling, the film's own motion and any change in the film on heating. It's therefore uncertain by a power of ten at best, and by many where the barrier is high, the film is cold or the cells differ. At 25 °C the median cell's lowest site would be half full at about 1e5 Pa, above which the gas isn't dilute and this may not hold.", "median_log10_of_mol_per_m_s_Pa": {"25 °C": {"r²SCAN+rVV10": -28.1, "rev-vdW-DF2": -30.7, "PBE0-D3(BJ)": -31.6, "r²SCAN": -32.9}, "200 °C": {"r²SCAN+rVV10": -23.5, "rev-vdW-DF2": -25.2, "PBE0-D3(BJ)": -25.6, "r²SCAN": -26.5}, "400 °C": {"r²SCAN+rVV10": -21.2, "rev-vdW-DF2": -22.3, "PBE0-D3(BJ)": -22.4, "r²SCAN": -23.3}, "900 °C": {"r²SCAN+rVV10": -18.5, "rev-vdW-DF2": -19.3, "PBE0-D3(BJ)": -19.2, "r²SCAN": -19.7}}, "r²SCAN+rVV10's_in_each_cell": {"25 °C": [-28.2, -25.4, -29.2, -28.1, -26.6], "200 °C": [-23.6, -21.8, -24.0, -23.5, -22.6], "400 °C": [-21.2, -19.8, -21.3, -21.2, -20.5], "900 °C": [-18.6, -17.8, -18.5, -18.7, -18.2]}}, "by_cell": {"cell 1": {"search": "The potential tried 74 windows and relaxed 52 hops among 58 sites, in 36,369 force calls. The path repeats after 11.4 Å. DFT was run at 1 of its 6 tops, and at 3 of rival paths.", "highest_top": {"energy_above_the_free_gas_eV": {"r²SCAN+rVV10": 0.68, "rev-vdW-DF2": 0.84, "PBE0-D3(BJ)": 0.88, "r²SCAN": 0.97}, "r²SCAN+rVV10": {"it_is": "a converged saddle", "zero-point_energy_above_the_free_gas's_eV": 0.05, "gas's_wavenumbers_per_cm": [180, 180, 260, 310, 1910], "gas's_bonds_Å": [1.171], "nearest_contacts_Å": "N···O 2.46, N···O 2.62, O···O 2.65, O···O 2.76, N···O 2.79, N···O 2.80", "gas's_Bader_charge": -0.07, "gas's_share_of_its_free_spin": 0.96, "from_its_centre_to_the_untouched_film's_nearest_atom_Å": 1.88, "film's_largest_move_Å": "O 0.71", "film's_strain_energy_eV": 0.36, "film's_bonds_changed": "none", "gas's_atoms_from_its_centre_Å": "N 0.30 0.20 -0.51; O -0.26 -0.17 0.45", "film's_atoms_within_4_Å_of_that_centre": "O -1.69 1.89 -0.33; O 1.61 -2.03 0.26; O 2.68 0.28 0.10; O -0.77 -2.19 -1.52; O 0.54 2.65 0.95; O 1.81 0.25 2.22; O -2.73 -0.44 -1.00; Si -2.30 1.02 -1.54; Si 2.42 -1.08 1.33; O -1.23 0.83 -2.75; Ti 2.14 1.97 1.36; Si -2.32 -2.00 -1.01; Si -0.90 3.12 0.33; Ti 0.63 -3.11 -0.80; O -2.43 -2.59 0.50; O -0.66 -0.98 3.56; O 1.88 -2.00 2.74; O 1.68 2.86 -2.20"}}, "barrier_to_diffusion_eV": {"r²SCAN+rVV10": 1.06, "rev-vdW-DF2": 1.14, "PBE0-D3(BJ)": 1.11, "r²SCAN": 1.09}, "the_step_across_that_top_in_r²SCAN+rVV10": {"gas's_move_Å": 5.9, "film's_largest_move_Å": 0.4, "smallest_ring_found_that_the_gas_passes_through": "Ti₂Si₄O₆", "top_above_the_minima_on_its_two_sides,_at_the_relaxations'_settings_eV": [1.03, 0.28]}}, "cell 2": {"search": "The potential tried 71 windows and relaxed 26 hops among 47 sites, in 26,532 force calls. The path repeats after 11.8 Å. DFT was run at 2 of its 6 tops, and at 0 of rival paths.", "highest_top": {"energy_above_the_free_gas_eV": {"r²SCAN+rVV10": 0.53, "rev-vdW-DF2": 0.62, "PBE0-D3(BJ)": 0.71, "r²SCAN": 0.79}, "r²SCAN+rVV10": {"zero-point_energy_above_the_free_gas's_eV": 0.05, "gas's_wavenumbers_per_cm": [140, 180, 230, 260, 1960], "gas's_bonds_Å": [1.165], "nearest_contacts_Å": "N···O 2.40, N···O 2.55, O···O 2.67, N···O 2.70, O···Si 2.74, O···O 2.87", "gas's_Bader_charge": -0.02, "gas's_share_of_its_free_spin": 0.95, "from_its_centre_to_the_untouched_film's_nearest_atom_Å": 1.97, "film's_largest_move_Å": "O 0.48", "film's_strain_energy_eV": 0.36, "film's_bonds_changed": "none", "gas's_atoms_from_its_centre_Å": "N -0.48 0.25 -0.31; O 0.42 -0.22 0.27", "film's_atoms_within_4_Å_of_that_centre": "O -1.64 -0.19 1.75; O 1.63 2.03 -0.49; O -0.76 -1.70 -1.92; O 1.19 -0.02 -2.41; Si 2.22 0.85 -1.49; O 3.11 -0.25 -0.73; Si 0.32 -1.22 -3.04; Ti -3.17 -0.72 1.00; O -3.04 -1.53 -0.60; Si -2.37 -1.49 -2.04; Ti -1.59 0.36 3.41; O -0.60 1.88 3.25; O -2.61 -0.13 -2.90"}}, "barrier_to_diffusion_eV": {"r²SCAN+rVV10": 0.98, "rev-vdW-DF2": 1.0, "PBE0-D3(BJ)": 1.06, "r²SCAN": 1.02}, "the_step_across_that_top_in_r²SCAN+rVV10": {"gas's_move_Å": 5.0, "film's_largest_move_Å": 0.1, "smallest_ring_found_that_the_gas_passes_through": "Ti₃Si₄O₇", "top_above_the_minima_on_its_two_sides,_at_the_relaxations'_settings_eV": [0.65, 0.88]}}, "cell 3": {"search": "The potential tried 72 windows and relaxed 36 hops among 49 sites, in 30,295 force calls. The path repeats after 16.3 Å. DFT was run at 3 of its 9 tops, and at 1 of rival paths.", "highest_top": {"energy_above_the_free_gas_eV": {"r²SCAN+rVV10": 0.77, "rev-vdW-DF2": 0.98, "PBE0-D3(BJ)": 0.92, "r²SCAN": 1.06}, "r²SCAN+rVV10": {"it_is": "the highest of a few structures that were relaxed across the path, as no saddle converged near the proposed one", "zero-point_energy_above_the_free_gas's_eV": 0.05, "gas's_wavenumbers_per_cm": [130, 210, 230, 290, 1970], "gas's_bonds_Å": [1.164], "nearest_contacts_Å": "O···O 2.47, O···O 2.55, O···O 2.58, O···O 2.64, O···O 2.69, N···O 2.71", "gas's_Bader_charge": -0.02, "gas's_share_of_its_free_spin": 0.96, "from_its_centre_to_the_untouched_film's_nearest_atom_Å": 2.12, "film's_largest_move_Å": "O 0.34", "film's_strain_energy_eV": 0.34, "film's_bonds_changed": "none", "gas's_atoms_from_its_centre_Å": "N -0.05 -0.20 -0.58; O 0.04 0.18 0.51", "film's_atoms_within_4_Å_of_that_centre": "O 2.38 0.49 -0.22; O -2.43 0.53 0.00; O 0.60 2.55 -0.49; O 1.10 -1.96 1.50; O -1.66 -1.50 1.74; Si 2.01 2.03 0.09; Si -0.45 -2.51 1.37; O -0.64 -3.04 -0.16; O -1.19 -1.77 -2.48; O -1.52 2.13 -1.99; Ti -2.86 -0.12 1.66; O 1.94 2.22 1.68; Si -2.74 1.75 -0.99; Si -0.04 2.80 -1.94; O 2.57 -1.88 -1.51; Ti 3.61 -0.69 -0.63; Si -1.21 -3.14 -1.65; O -2.24 1.20 2.76; O 0.87 2.15 -3.09"}}, "barrier_to_diffusion_eV": {"r²SCAN+rVV10": 1.27, "rev-vdW-DF2": 1.37, "PBE0-D3(BJ)": 1.19, "r²SCAN": 1.27}, "the_step_across_that_top_in_r²SCAN+rVV10": {"gas's_move_Å": 5.2, "film's_largest_move_Å": 0.4, "smallest_ring_found_that_the_gas_passes_through": "Ti₃Si₄O₇", "top_above_the_minima_on_its_two_sides,_at_the_relaxations'_settings_eV": [0.64, 0.87]}}, "cell 4": {"search": "The potential tried 73 windows and relaxed 41 hops among 42 sites, in 28,237 force calls. The path repeats after 11.8 Å. DFT was run at 1 of its 5 tops, and at 4 of rival paths.", "highest_top": {"energy_above_the_free_gas_eV": {"r²SCAN+rVV10": 0.67, "rev-vdW-DF2": 0.82, "PBE0-D3(BJ)": 0.95, "r²SCAN": 0.95}, "r²SCAN+rVV10": {"it_is": "a converged saddle", "zero-point_energy_above_the_free_gas's_eV": 0.06, "gas's_wavenumbers_per_cm": [180, 240, 250, 300, 1930], "gas's_bonds_Å": [1.165], "nearest_contacts_Å": "N···O 2.32, O···O 2.51, O···O 2.55, N···O 2.57, N···Ti 2.58, O···O 2.72", "gas's_Bader_charge": -0.06, "gas's_share_of_its_free_spin": 0.91, "from_its_centre_to_the_untouched_film's_nearest_atom_Å": 2.16, "film's_largest_move_Å": "O 0.43", "film's_strain_energy_eV": 0.44, "film's_bonds_changed": "none", "gas's_atoms_from_its_centre_Å": "N -0.29 0.50 -0.22; O 0.25 -0.44 0.19", "film's_atoms_within_4_Å_of_that_centre": "O -2.14 -0.55 1.22; O 1.30 2.18 -0.02; O -0.24 0.93 2.48; O 0.22 -2.05 -1.73; O 2.50 -0.28 -1.00; Ti 0.28 2.37 1.47; Si -1.43 -0.14 2.61; O -2.32 -1.72 -1.17; Ti 1.71 -1.17 -2.33; Ti 2.90 1.49 -0.48; Si -3.12 -1.10 0.07; Si -1.29 -2.24 -2.27; O 0.82 -0.01 -3.43; O -1.25 3.19 1.00; O 3.21 0.73 1.40; O -0.87 -1.51 3.31; O 1.89 -0.88 3.21"}}, "barrier_to_diffusion_eV": {"r²SCAN+rVV10": 1.06, "rev-vdW-DF2": 1.17, "PBE0-D3(BJ)": 1.25, "r²SCAN": 1.11}, "the_step_across_that_top_in_r²SCAN+rVV10": {"gas's_move_Å": 6.7, "film's_largest_move_Å": 0.1, "smallest_ring_found_that_the_gas_passes_through": "Ti₃Si₃O₆", "top_above_the_minima_on_its_two_sides,_at_the_relaxations'_settings_eV": [0.83, 1.05]}}, "cell 5": {"search": "The potential tried 71 windows and relaxed 18 hops among 50 sites, in 17,406 force calls. The path repeats after 11.8 Å. DFT was run at 1 of its 3 tops, and at 0 of rival paths.", "highest_top": {"energy_above_the_free_gas_eV": {"r²SCAN+rVV10": 0.59, "rev-vdW-DF2": 0.81, "PBE0-D3(BJ)": 0.82, "r²SCAN": 0.87}, "r²SCAN+rVV10": {"it_is": "a converged saddle", "zero-point_energy_above_the_free_gas's_eV": 0.05, "gas's_wavenumbers_per_cm": [190, 220, 240, 260, 1930], "gas's_bonds_Å": [1.171], "nearest_contacts_Å": "N···O 2.48, N···O 2.50, N···O 2.67, N···O 2.70, O···O 2.75, O···O 2.83", "gas's_Bader_charge": -0.06, "gas's_share_of_its_free_spin": 0.97, "from_its_centre_to_the_untouched_film's_nearest_atom_Å": 1.76, "film's_largest_move_Å": "O 0.99", "film's_strain_energy_eV": 0.3, "film's_bonds_changed": "none", "gas's_atoms_from_its_centre_Å": "N -0.60 0.17 -0.05; O 0.53 -0.14 0.04", "film's_atoms_within_4_Å_of_that_centre": "O -0.01 1.67 2.08; O -1.42 -1.67 -1.54; O -1.49 -0.46 2.18; O 0.44 2.62 -0.48; O -0.61 -2.62 0.79; Si -0.51 -2.79 -0.80; O 1.90 0.98 -2.06; Si 0.75 2.11 -1.99; Si 0.69 2.74 1.11; O -0.63 1.52 -2.60; O 1.04 -2.70 -1.21; Si -1.23 -2.08 2.18; Si -1.16 0.92 2.93; O 3.15 -1.07 -1.06; Si -3.03 -1.47 -1.40; O 2.30 2.60 1.31; Si 2.62 -2.59 -0.93; Si 3.24 0.12 -2.13; O -3.48 0.09 -1.72"}}, "barrier_to_diffusion_eV": {"r²SCAN+rVV10": 1.15, "rev-vdW-DF2": 1.32, "PBE0-D3(BJ)": 1.25, "r²SCAN": 1.22}, "the_step_across_that_top_in_r²SCAN+rVV10": {"gas's_move_Å": 6.3, "film's_largest_move_Å": 0.7, "smallest_ring_found_that_the_gas_passes_through": "Si₇O₇", "top_above_the_minima_on_its_two_sides,_at_the_relaxations'_settings_eV": [0.97, 0.79]}}}, "notes_on_the_results": {"doubts": ["At cell 1's lowest site, the film has settled 0.05 eV below its first form, even with the gas taken out, so that energy counts from the settled film."]}, "run_times": ["r²SCAN+rVV10 relaxation and vibrations of the free gas, in VASP (2 atoms): 623 s on 16 vCPUs (Intel Xeon).", "single points in r²SCAN+rVV10, then rev-vdW-DF2, then r²SCAN, then PBE0-D3(BJ), in VASP, 17 runs (2 to 110 atoms): 379 to 10,276 s each on 16 vCPUs (AMD EPYC, Intel Xeon).", "r²SCAN+rVV10 relaxation of the film alone, in VASP, 10 runs (108 atoms): 319 to 4,000 s each on 16 vCPUs (AMD EPYC, Intel Xeon).", "the search for sites and paths with the learned potential PET-MAD-S 1.6, 5 runs (110 atoms): 3,137 to 6,778 s each on 16 vCPUs (AMD EPYC).", "r²SCAN+rVV10 relaxation of the gas at a site, in VASP, 30 runs (110 atoms): 814 to 3,772 s each on 16 vCPUs (AMD EPYC, Intel Xeon).", "r²SCAN+rVV10 search for the saddle at a top, in VASP, 32 runs (110 atoms): 1,406 to 5,543 s each on 16 vCPUs (AMD EPYC, Intel Xeon).", "r²SCAN+rVV10 relaxations from both sides of the highest top, in VASP, 5 runs (110 atoms): 4,634 to 14,471 s each on 16 vCPUs (AMD EPYC, Intel Xeon).", "single points in r²SCAN+rVV10, in VASP, 10 runs (108 atoms): 417 to 672 s each on 16 vCPUs (AMD EPYC, Intel Xeon).", "r²SCAN+rVV10 vibrations of the gas in the held film, in VASP, 10 runs (110 atoms): 1,928 to 6,381 s each on 16 vCPUs (AMD EPYC, Intel Xeon)."]}